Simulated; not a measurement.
{"formula": "Zr2PtGa", "space_group": "P2_1/m", "property": "relaxed structure and formation energy", "method": {"name": "r²SCAN", "program": "dft", "known_error": "On alloys and other crystals with few anions or none in our tests, it missed measured formation enthalpies by 0.05 eV per atom and volumes by 1.5% on average. Its competing phases and elements may have used any of our builds. Put on one zero, their energies agreed within 0.13 meV per atom in nine of ten, but about one magnetic run in fifty ended in another state."}, "notes": ["The values with spin–orbit coupling rest on a further run, with no atom moved. All the others leave it out.", "The hull is built from a list of measured and predicted phases of these elements, in the same method. Most of those were relaxed by a learned potential and then loosely by DFT, which in a few left the potential's cell as it was.", "In our tests the cohesive energies of 22 transition metals missed by 0.4 eV per atom on average, and a compound carries its elements' errors in proportion.", "The states at the Fermi level are averaged over about 0.1 eV.", "A label such as Zr1 counts that element's sites, in the structure's order.", "The formation energy is relative to ω-Zr (lower in r²SCAN than its usual form), fcc Pt and α-Ga.", "Our list of phases has no other structure of this formula, so none was compared."], "values": {"formation_energy_eV_per_atom": -0.887, "energy_above_hull_meV_per_atom": 79, "cohesive_energy_eV_per_atom": 5.86, "band_gap_eV": 0.0, "states_at_fermi_level_per_eV_per_atom": 0.85, "unenhanced_sommerfeld_coefficient_mJ_per_K2_per_mol_of_atoms": 2.0, "density_g_per_cm3": 9.59, "volume_Å3_per_atom": 19.36, "magnetic_order": "none", "formation_energy_with_spin_orbit_eV_per_atom": -0.892, "band_gap_with_spin_orbit_eV": 0.0, "states_at_fermi_level_with_spin_orbit_per_eV_per_atom": 0.8, "dimensions_of_bonding": 3, "is_polar": false, "nearest_neighbours_Å": {"Pt–Ga": 2.68, "Zr–Pt": 2.77}, "neighbours": {"Zr1": "4 Pt (2 at 2.77, 1 at 2.83 and 1 at 3.00 Å), 3 Ga (2 at 2.84 and 1 at 2.98 Å) and 8 Zr at 3.43 to 3.76 Å", "Zr2": "3 Pt (2 at 2.82 and 1 at 2.95 Å), 4 Ga (1 at 2.83, 2 at 2.86 and 1 at 2.98 Å) and 8 Zr at 3.46 to 3.76 Å", "Pt": "2 Ga at 2.68 Å and 7 Zr at 2.77 to 3.00 Å", "Ga": "2 Pt at 2.68 Å and 7 Zr at 2.83 to 2.98 Å"}, "lowest_mixture_of_other_formulas": [{"formula": "ZrGa", "space_group": "I4_1/amd", "share_of_atoms": 0.5, "formation_energy_eV_per_atom": -0.724, "structure_is_from": "the Materials Project"}, {"formula": "ZrPt", "space_group": "Cmcm", "share_of_atoms": 0.5, "formation_energy_eV_per_atom": -1.207, "structure_is_from": "the Materials Project"}], "energy_above_that_mixture_meV_per_atom": 79}, "structure": {"cell": {"a": 5.541, "b": 4.11, "c": 7.269, "beta": 110.66}, "sites": [["Zr", "2e", 0.2015, 0.25, 0.4311], ["Zr", "2e", 0.2196, 0.25, 0.9187], ["Pt", "2e", 0.6551, 0.25, 0.2969], ["Ga", "2e", 0.6753, 0.25, 0.7909]], "relaxed_in": "r²SCAN", "before_relaxation": {"source": "a calculated one from the Alexandria database", "space_group": "P2_1/m", "cell": {"a": 5.604, "b": 4.223, "c": 7.049, "beta": 110.63}, "sites": [["Zr", "2e", 0.1902, 0.25, 0.4271], ["Zr", "2e", 0.2147, 0.25, 0.9217], ["Pt", "2e", 0.6497, 0.25, 0.3013], ["Ga", "2e", 0.6716, 0.25, 0.784]]}}, "notes_on_the_results": {"notes": ["DFT reaches this structure both by itself and after a learned potential has taken the relaxation's first steps. No distortion of lower symmetry was looked for, except any that an order of spins or orbitals brings, so the crystal may be unstable against one.", "No lower state came from starting with parallel or opposed spins."]}, "run_times": {"relaxation_and_ground_state": ["The learned potential PET-MAD, first guess at the structure, which DFT may not use (8 atoms): 9 s on 4 vCPUs (Intel Xeon).", "r²SCAN single point, 16 runs (8 atoms): from 12 s (200 k-points, light settings) to 38 s (200 k-points, spin-polarised, light settings) on 4 vCPUs (AMD EPYC), summing to 6.5 min.", "r²SCAN single point, 3 runs: from 9 s (8 atoms, 560 k-points) to 18 s (16 atoms, 120 k-points, spin-polarised, light settings) on 16 vCPUs (AMD EPYC), summing to 40 s.", "r²SCAN relaxation (8 atoms, 240 k-points, 8 steps): 18 s on 16 vCPUs (AMD EPYC).", "r²SCAN relaxation (8 atoms, 96 k-points, 7 steps): 21 s on 4 vCPUs (AMD EPYC).", "r²SCAN single point with band energies (8 atoms, 294 k-points, bands at 370 k-points): 12 s on 16 vCPUs (AMD EPYC).", "r²SCAN single point with density of states (8 atoms, 120 k-points, 960-point k-mesh for the density of states): 11 s on 16 vCPUs (AMD EPYC).", "r²SCAN+SOC single point with density of states (8 atoms, 120 k-points, 960-point k-mesh for the density of states): 34 s on 16 vCPUs (AMD EPYC).", "Together these used 58 vCPU-minutes."]}}